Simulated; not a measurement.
{"formula": "Sr9Cu2Zn4O14", "space_group": "C2/m", "property": "point defect", "of": {"defect": "Sr on Zn's site", "site": ["Zn", "4i", 0.3975, 0, 0.4616]}, "method": {"name": "r²SCAN supercell at one k-point, searched from several starting structures in PBEsol, corrected for its size, and set against HSE06's band edges", "program": "VASP 6.6.1, with our DFT code for the band edges and the permittivity, and pydefect 0.10.1 for the correction", "known_error": "This sort of defect wasn't checked systematically, but donors' levels deeper than 0.1 eV were 0.4 eV from measured ones on average, and anion vacancies' 0.6 eV, and localised holes were up to 0.8 eV too deep; formation energies were 0.5 eV off for Schottky and Frenkel pairs, nearly all in halides, and a like calculation of neutral oxygen vacancies was 0.8 eV off."}, "notes": ["O₂ is taken as no richer than at 1000 K and 1 bar, and all else is at 0 K.", "An electron that might trap itself beside it wasn't sought. Only the nearest neighbours are listed, so longer bonds may be left out. HSE06 often makes so wide a gap too narrow, by a few tenths of an eV or, in the widest, by over 2 eV, so levels may lie further from one edge or both than is given, and one just inside the true gap may be missed. The edges' error also passes into the formation energies of charged states, and of those with a shallow or localised carrier.", "The remaining notes are on the crystal's structure and ground state.", "r²SCAN binds monovalent Cu in oxides too weakly against divalent Cu and the metal, by about 0.1 eV for each Cu atom in our test against measurement. So it makes Cu₂O unstable against CuO and Cu, though the real one is stable.", "r²SCAN puts Cu's and Ag's filled d levels too high, so such a compound's gap is typically 0.8 to 1.5 eV too narrow, and can close."], "caution": "Some of these results are doubtful; see the notes after them.", "values": {"host_band_gap_eV": 3.63, "stable_charges": [1, 0], "transition_levels": [{"charges": "+1/0", "above_valence_band_eV": 0.76, "below_conduction_band_eV": 2.87, "kind": "hole localised at the defect"}], "formation_energy_with_fermi_level_at_valence_band_top_eV": {"+1": 0.73, "0": 1.49}, "formation_energy_with_fermi_level_in_mid_gap_eV": 1.49, "growth_for_these_energies": {"favours_the_defect": "most", "chemical_potentials_from_elements_at_0_K_eV": {"Sr": -3.95, "Zn": -1.34}, "in_equilibrium_with": ["solid SrO from the Materials Project", "solid SrZnO₂ from the Materials Project"]}, "unpaired_electrons": {"+1": 1, "0": 0}, "capture_of_a_carrier": {"charge_before": 1, "captures": "electron", "zero_phonon_line_eV": 2.87, "relaxation_energy_eV": 0.79, "mean_phonon_energy_meV": 53, "huang_rhys_factor": 14.9, "classical_barrier_to_nonradiative_capture_eV": 1.38, "emission_peak_if_radiative_eV": 2.08, "emission_width_at_300_K_eV": 0.55}}, "structure": {"cell": {"a": 22.109, "b": 3.614, "c": 11.298, "beta": 98.62}, "sites": [["Sr", "2a", 0, 0, 0], ["Sr", "4i", 0.0096, 0, 0.3087], ["Sr", "4i", 0.1866, 0, 0.3977], ["Sr", "4i", 0.1862, 0, 0.7251], ["Sr", "4i", 0.1934, 0, 0.0703], ["Cu", "4i", 0.3933, 0, 0.1238], ["Zn", "4i", 0.3899, 0, 0.7972], ["Zn", "4i", 0.3975, 0, 0.4616], ["O", "4i", 0.0811, 0, 0.5906], ["O", "4i", 0.0936, 0, 0.1437], ["O", "4i", 0.2974, 0, 0.7689], ["O", "4i", 0.3033, 0, 0.4297], ["O", "4i", 0.3095, 0, 0.0986], ["O", "4i", 0.4114, 0, 0.6355], ["O", "4i", 0.4748, 0, 0.1497]], "relaxed_in": "r²SCAN", "starting_structure": "a measured one from the Crystallography Open Database"}, "ground_state": {"method": "r²SCAN", "program": "our DFT code", "energy_above_hull_meV_per_atom": 2, "magnetic_order": "none"}, "notes_on_the_results": {"notes": ["Charges from +2 to −2 were calculated, in a supercell of 87 atoms whose images lie 10.8 Å apart. There, at one mean-value k-point, away from Γ, VASP relaxed 18 defect structures with PBEsol, and then, with r²SCAN, the best at each charge that the defect held. A relaxation stops, often at its first step in the second functional, once it is predicted to gain under 4 meV more in the first or 8 meV in the second, and that gain is counted. One that runs out of steps may have up to 50 meV left. The size correction (after Kumagai and Oba) uses a static permittivity of 12.0 to 13.2 by axis. Of two sites it is on the one that is lowest at a charge of 0, by 0.37 eV in PBEsol. Its other charges were started only there, and on another site its levels may differ.", "Aligned by the mean electrostatic potential, HSE06's valence-band top lies 1.03 eV below r²SCAN's, and its conduction-band bottom 0.26 eV above r²SCAN's, whose gap is 2.34 eV with the supercell's settings. Unless it is said below, a deep level stays put while those edges move, so its depth changes by that edge's shift.", "At the level (+1/0) the hole is localised on a single Cu (one with 2 O neighbours). Its energy is taken from the orbital that it empties, in the distorted cell with that orbital filled, since r²SCAN would spread it out, and moves with the valence-band top from r²SCAN to HSE06.", "At a charge of 0, it has 4 O at 2.27 to 2.44 Å, where Zn had 4 O at 1.94 to 2.06 Å, and lies 0.5 Å off the site. At a charge of +1 the defect has the localised hole. 70% of its orbital is on one Cu, with 26% in all on two O nearby. The Cu's 2 bonds to O, of 1.80 to 1.85 Å, shorten by 0.06 Å. The angle between those two bonds closes from 180° to 170°.", "These energies put the crystal 2 meV per atom above its competing phases of other formulas, which is within the functional's error, so it is taken as level with them, which narrows the chemical potentials' range or fixes them.", "At a charge of +1 the defect can capture an electron from the conduction-band bottom, which frees 2.87 eV. The atoms then move, by 2.9 amu^½ Å in mass-weighted distance, and give 0.79 eV to phonons, so the emission peaks at 2.08 eV. Of that relaxation, 0.29 eV is the correction for the cell's size, mostly for the ions' polarisation beyond it. The motion and its forces are only those within the cell. By the forces that set off that motion, the phonons' mean energy is 53 meV, and so the Huang–Rhys factor is 15. That makes the band 0.48 eV wide at half its height in the cold, and 0.55 eV at 300 K. The two states' parabolas cross 1.4 eV up, which is the classical barrier to capture without light. Any error in HSE06's gap passes into these energies. Stiff modes rule the phonons' mean energy, so the Huang–Rhys factor is a lower bound. In our tests in GaN, this method's emission peaks were 0.15 to 0.9 eV too low.", "By this method a hole also traps itself in the perfect crystal, by 0.60 eV, so no more than the rest of its depth binds it to the defect.", "With the Fermi level at the valence-band top, the formation energy is 2.88 eV at a charge of +2. By these runs that charge is never stable, and in a larger cell the defect may not keep it."]}, "run_times": {"this_property": ["Our DFT code, r²SCAN single point (29 atoms, 40 k-points): 28 s on 4 vCPUs (AMD EPYC).", "Our DFT code, HSE06 single point with band energies (29 atoms, 40 k-points, bands at 2 k-points): 4.3 min on 32 vCPUs (AMD EPYC).", "Our DFT code, r²SCAN single point with band energies (29 atoms, 60 k-points, bands at 4 k-points): 11 s on 16 vCPUs (AMD EPYC).", "Our DFT code, r²SCAN DFPT Γ-point phonons, permittivity and Born charges with their ground state (29 atoms, 40 k-points, further k-points of its own for the field's response): 3.1 min on 16 vCPUs (AMD EPYC).", "pydefect, finite-size charge corrections, 17 runs: 2 to 6 s each on 4 vCPUs (AMD EPYC), summing to 44 s.", "Its runs, timed or not, include those on the perfect crystal, and any on an element, but not those behind its hull of competing phases."]}}